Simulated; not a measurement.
{"formula": "GdTaO4", "space_group": "P2/c", "property": "magnetic ground state among collinear orders", "method": {"name": "r²SCAN", "program": "dft", "known_error": "On compounds whose moments are Gd's in our tests, it told rightly whether a magnet has a net moment or is an antiferromagnet in 74 of 88, and gave a net moment to 14 of the 68 antiferromagnets."}, "notes": ["The moments are spins alone, and a site's is that within a sphere whose radius is about 0.4 of its atom's shortest bond.", "The values with spin–orbit coupling rest on a further run, with no atom moved and the spins started along c. All the others leave it out.", "In a wide-gap oxide of Ti, V, Nb, Ta, Mo or W, the gap in r²SCAN is typically 0 to 15% below the measured edge of absorption, by our tests."], "caution": "Some of these results are doubtful; see the notes after them.", "values": {"magnetic_order": "antiferromagnetic", "kind_of_order_is_decided_in_this_method": true, "net_moment_μB_per_formula_unit": 0.0, "site_moments_μB": {"Gd": [6.87, -6.87]}, "with_spin_orbit": {"sizes_of_spin_moments_μB": {"Gd": 6.84}}, "without_it_on_the_same_k_points": {"sizes_of_spin_moments_μB": {"Gd": 6.87}}, "list_of_orders": [{"order": "spins opposed in all of the Gd–Gd pairs at 3.72 Å, all at 3.97 Å and all at 5.17 Å", "energy_meV_per_magnetic_atom": -1.3}, {"order": "the ground state's order (spins opposed in all of the Gd–Gd pairs at 3.72 Å, all at 3.97 Å and none at 5.17 Å)", "energy_meV_per_magnetic_atom": -1.2}, {"order": "spins opposed in all of the Gd–Gd pairs at 3.72 Å, none at 3.97 Å and none at 5.17 Å", "energy_meV_per_magnetic_atom": -1.0}, {"order": "spins opposed in all of the Gd–Gd pairs at 3.72 Å, none at 3.97 Å and all at 5.17 Å", "energy_meV_per_magnetic_atom": -1.0}, {"order": "parallel spins", "energy_meV_per_magnetic_atom": 0}]}, "measured": ["Measured on GdTaO4 (C2/c): saturation moment per atom 1.147 μB (powder, saturating magnetisation at 2 K and 9 T)."], "structure": {"cell": {"a": 5.167, "b": 5.514, "c": 5.356, "beta": 96.68}, "sites": [["Gd", "2e", 0, 0.2342, 0.25], ["Ta", "2f", 0.5, 0.6914, 0.25], ["O", "4g", 0.2534, 0.0876, 0.604], ["O", "4g", 0.2713, 0.437, 0.9921]], "relaxed_in": "r²SCAN", "starting_structure": "a calculated one from the Materials Project"}, "ground_state": {"method": "r²SCAN", "program": "dft", "energy_above_hull_meV_per_atom": 0}, "notes_on_the_results": {"notes": ["By their coarse meshes of k-points, the list's energies can be several meV off.", "Spins are opposed in all of the Gd–Gd pairs at 3.72 Å and in all at 3.97 Å. The spins form alternating (001) layers, 2.7 Å apart.", "This is the lowest state found from 12 collinear starts. The list's distances and energies, per Gd, are from rougher runs with fewer k-points, on the structure relaxed from parallel spins. With the full k-points, and relaxed only where that promised a gain, this state lies 1.2 meV per Gd below parallel spins. The order that is lowest in the list has no final run to set against this one, so the pattern of the opposed spins is in doubt. The list leaves out further states, from −0.7 up."]}}